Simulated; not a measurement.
{"formula": "FeCo", "space_group": "Pm-3m", "property": "orbital make-up of the electronic states", "method": {"name": "r²SCAN, with Löwdin's projections of the states", "program": "our DFT code", "known_error": "In our tests on 61 crystals, our DFT code and VASP agreed within 0.05 eV on a centre and 1 point on a share nine times in ten, but another choice of orbitals often changes a share by 10 to 60% of itself, and typically moves a centre by 0.1 eV, or by 0.3 for an early metal's d and 0.7 for a metal's p."}, "notes": ["Our DFT code projects the states on free atoms' orbitals, made orthogonal by Löwdin's method, and our own script averages over energy, so counts and shares are approximate.", "A shell's centre is the mean energy of the middle 80% of its filled states, over all its element's atoms, and its marks are the means around their 10% and 90% points. Its count includes its share of the bonds, so a formally empty shell has one too.", "Energies are from the Fermi level, and states are counted down to −12 eV. A shell may have gaps between its marks, so its centre is a mean and needn't be a level. Weight in a distant band can pull a mark far out, and the centre too.", "Densities of states are of both spins, and are converged to about 5%, except beside narrow peaks and in dips. Those at the Fermi level are averaged over about 0.1 eV, so beside a steep edge they take in its tail.", "The rest of the states lies in shells that aren't named, such as most elements' outer s, or in no orbital, as between the atoms. Most metals' empty p shells aren't projected on, so their neighbours' counts and shares take in part of that weight.", "The remaining notes are on the crystal's structure and ground state.", "r²SCAN can give a metal moments that are too large, or that the real one lacks, and can choose the wrong order."], "values": {"filled_shells": {"Fe 3d": {"electrons_per_atom": 6.6, "centre_eV": -3.59, "lower_mark_eV": -5.6, "upper_mark_eV": -1.8}, "Co 3d": {"electrons_per_atom": 7.8, "centre_eV": -3.01, "lower_mark_eV": -5.2, "upper_mark_eV": -1.6}}, "states_at_the_fermi_level_per_eV_per_atom": 0.32, "mean_states_per_eV_per_atom_in_ranges_from_the_fermi_level": {"−1.5 to 0 eV": 0.35, "−0.3 to 0 eV": 0.24, "0 to 0.3 eV": 0.55, "0 to 1.5 eV": 1.18}, "shares_at_the_fermi_level_percent": {"Fe 3d": 50, "Co 3d": 21, "the rest": 28}, "states_at_the_fermi_level_per_eV_per_atom_of_its_element": {"Fe 3d": 0.32, "Co 3d": 0.13}}, "structure": {"cell": {"a": 2.838}, "sites": [["Fe", "1a", 0, 0, 0], ["Co", "1b", 0.5, 0.5, 0.5]], "relaxed_in": "r²SCAN", "starting_structure": "a measured one from the Crystallography Open Database"}, "ground_state": {"method": "r²SCAN", "program": "our DFT code", "energy_above_hull_meV_per_atom": 0, "magnetic_order": "ferromagnetic"}, "notes_on_the_results": {"notes": ["Within 1.5 eV of the Fermi level the density of states, per eV and atom and averaged over about 0.1 eV, is highest (2.24) at +1.45 eV. Within 1.5 eV of the Fermi level it is lowest (0.15) at −0.60 eV."]}, "run_times": {"this_property": ["Our DFT code, r²SCAN single point with density of states (2 atoms, 12×12×12 k-mesh, 23×23×23 k-mesh for the density of states, spin-polarised): 8 s on 4 vCPUs (AMD EPYC)."]}}